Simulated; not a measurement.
{"formula": "Ti4AgSi4", "space_group": "C2/m", "property": "electric field gradients and quadrupole couplings", "method": {"name": "r²SCAN", "program": "dft", "known_error": "In our tests on 74 crystals, 83 quadrupole couplings of various elements lay typically 10% from the measured ones, and within 25% four times in five, though small ones can be far off."}, "notes": ["The gradients are for atoms at rest. Vzz is the tensor's principal value of largest size. A coupling is the size of eQVzz/h, for the isotope's tabulated quadrupole moment Q (Stone, IAEA, INDC(NDS)-0833, 2021). A site's number counts its element's sites in the structure's order."], "caution": "Some of these results are doubtful; see the notes after them.", "values": {"sites": {"Ti1": {"Vzz_1e21_V_per_m2": -2.14, "asymmetry": 0.75, "Vzz_axis": "at 19° to its shortest bond (to Si)", "isotope": "49Ti", "quadrupole_coupling_size_MHz": 12.8, "highest_NQR_line_MHz": 2.57}, "Ti2": {"Vzz_1e21_V_per_m2": -1.84, "asymmetry": 0.39, "Vzz_axis": "at 62° to its shortest bond (to Si)", "isotope": "49Ti", "quadrupole_coupling_size_MHz": 11.0, "highest_NQR_line_MHz": 2.31}, "Ag": {"Vzz_1e21_V_per_m2": -2.32, "asymmetry": 0.12}, "Si1": {"Vzz_1e21_V_per_m2": -1.18, "asymmetry": 0.05}, "Si2": {"Vzz_1e21_V_per_m2": 3.29, "asymmetry": 0.29}}}, "structure": {"cell": {"a": 9.29, "b": 3.723, "c": 8.54, "beta": 111.73}, "sites": [["Ti", "4i", 0.0987, 0, 0.3836], ["Ti", "4i", 0.2448, 0, 0.8329], ["Ag", "2a", 0, 0, 0], ["Si", "4i", 0.3743, 0, 0.3909], ["Si", "4i", 0.454, 0, 0.1618]], "relaxed_in": "r²SCAN", "starting_structure": "a guess, made by putting other elements into a known structure and scaling its cell"}, "ground_state": {"method": "r²SCAN", "program": "dft", "energy_above_hull_meV_per_atom": 125, "magnetic_order": "none"}, "notes_on_the_results": {"notes": ["At Ag, Si1 and Si2, a coarser mesh of k-points may change the gradient by up to a quarter, or by 0.04 × 10²¹ V/m² where it is small."]}, "run_times": {"this_property": ["r²SCAN single point with electric field gradients, 2 runs (9 atoms): 10 s (1,512 k-points) and 21 s (3,000 k-points) on 16 vCPUs (AMD EPYC)."]}}